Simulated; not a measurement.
{"material": "amorphous Ba₀.₅Ge₀.₅O₁.₀₉N₀.₂₇ on GaN", "family": "amorphous insulators on GaN and silicon carbide", "design": {"channel": "GaN", "host": "Ba", "guest": "Ge", "share": 0.5, "nitrogen": 0.2}, "what": "one cell of amorphous Ba₀.₅Ge₀.₅O₁.₀₉N₀.₂₇", "formula": "Ba22Ge22N12O48", "method": "Quenched from the melt with the learned potential PET-MAD, which also gave the vibrations, and relaxed with its cell in r²SCAN (our DFT code). The gap with vibrations is from one snapshot, so its difference from the gap at rest is noisy. A gap is at Γ. It passes over one filled level for every 20 anions, and up to as many empty ones that are spread over fewer than ten atoms. The optical permittivity is from r²SCAN in VASP.", "check_against_measurements": {"summary": "Barriers for holes were compared with 18 photoemission values from three groups, mostly of simple oxides on GaN. A change of insulator within one group's values was 0.63 eV off, against 1.03 eV for predicting no change, but among the metal oxides alone it was hardly better than predicting no change. Barriers for electrons failed the same check (1.6 eV off, no better than no change), and oxynitrides, the interface's own dipole and the other properties are unchecked.", "properties": {"barrier for holes": {"bar": "missed, with an error in a change of 0.63 eV, where 0.5 was allowed and predicting no change gives 1.03", "least_change_taken_as_resolved": "0.65 eV"}}, "failed": {"barrier for electrons": "an error in a change of 1.63 eV, against a bar of 0.50 and 1.60 for predicting no change"}}, "known_limit": "Against 12 measured cases on GaN and SiC, ten of this method's conduction edges were within about 0.8 eV, as often high as low. MgO's was about 3 eV too low, and that of an oxide of Al and Ti 1.5 eV too high. So a change in the barrier for electrons between insulators was no better than predicting none.", "caveats": ["By our own rule, a cell is partly crystallised if its cations' strongest Bragg peak is over half a perfect crystal's. Glassy ones have 0.15 to 0.4 of it, and some lie between.", "The hybrid's gaps of these glasses can miss those of real films by about 2 eV either way. Silica's is 9.9 eV against a measured 8.9 (Afanas'ev and Stesmans, 2000), and MgO's barriers on GaN are 2.3 eV for holes and 0.1 for electrons, against a measured 1.2 and 2.8 (Supardan and colleagues, 2019)."], "quench_ps": 14.7, "partly_crystallised": false, "density_g_cm3": 4.703, "optical_permittivity_zz": 3.232, "gap_ev": {"r2scan": 2.824, "hse06": 3.611, "dielectric_dependent_pbe0": 4.811, "dielectric_dependent_pbe0_with_vibrations": 4.681}, "cations": {"Ba": {"anions_around": 5.864, "median_bond_angstrom": 2.745}, "Ge": {"anions_around": 4.0, "median_bond_angstrom": 1.792}}, "largest_force_left_ev_angstrom": 0.045, "structure_from_learned_potential": {"lattice_angstrom": [[12.499, 0.0, 0.0], [0.0, 12.499, 0.0], [0.0, 0.0, 12.499]], "sites_fractional": [["O", 0.7481, 0.4725, 0.2501], ["O", 0.5285, 0.445, 0.197], ["Ba", 0.0461, 0.7221, 0.692], ["O", 0.0949, 0.8, 0.049], ["Ba", 0.3759, 0.9289, 0.3521], ["Ge", 0.2004, 0.371, 0.3365], ["O", 0.0203, 0.5696, 0.2763], ["O", 0.4763, 0.0121, 0.8255], ["Ge", 0.4895, 0.3452, 0.5786], ["O", 0.569, 0.0115, 0.3598], ["O", 0.2792, 0.7455, 0.3643], ["Ge", 0.3543, 0.9476, 0.8495], ["Ge", 0.708, 0.3178, 0.9253], ["Ge", 0.3059, 0.0862, 0.0919], ["O", 0.3708, 0.9893, 0.553], ["Ba", 0.2967, 0.8087, 0.0701], ["Ba", 0.4081, 0.5733, 0.3497], ["N", 0.8099, 0.1883, 0.6109], ["Ge", 0.1962, 0.7644, 0.4766], ["O", 0.7604, 0.9802, 0.2704], ["Ba", 0.8197, 0.5437, 0.8312], ["Ge", 0.7402, 0.3107, 0.6589], ["Ba", 0.1065, 0.1271, 0.2971], ["Ba", 0.0722, 0.038, 0.9761], ["O", 0.4602, 0.3909, 0.4517], ["Ge", 0.6583, 0.3961, 0.1704], ["O", 0.9927, 0.3045, 0.0249], ["O", 0.6191, 0.7919, 0.2824], ["Ge", 0.9404, 0.2122, 0.5325], ["O", 0.2967, 0.42, 0.2444], ["O", 0.9438, 0.0834, 0.1588], ["Ge", 0.5426, 0.7815, 0.1599], ["O", 0.9923, 0.533, 0.7052], ["Ba", 0.459, 0.2158, 0.8765], ["O", 0.8946, 0.6804, 0.9874], ["O", 0.664, 0.2658, 0.2281], ["Ge", 0.8919, 0.9707, 0.2156], ["Ba", 0.7128, 0.174, 0.4106], ["O", 0.8807, 0.1193, 0.9197], ["O", 0.7192, 0.0205, 0.7893], ["O", 0.8513, 0.7324, 0.3688], ["Ba", 0.4391, 0.2783, 0.283], ["Ba", 0.2016, 0.2124, 0.6169], ["N", 0.9401, 0.8728, 0.5616], ["Ba", 0.6093, 0.0763, 0.1366], ["O", 0.5572, 0.6754, 0.5086], ["N", 0.2556, 0.7812, 0.609], ["Ba", 0.4342, 0.6749, 0.6939], ["N", 0.0229, 0.3169, 0.589], ["O", 0.1985, 0.1739, 0.0795], ["N", 0.6601, 0.1877, 0.9598], ["N", 0.6483, 0.3414, 0.7863], ["Ge", 0.2848, 0.9189, 0.6347], ["Ba", 0.6239, 0.8436, 0.8847], ["O", 0.2669, 0.9995, 0.1952], ["O", 0.2478, 0.2535, 0.3973], ["N", 0.0811, 0.682, 0.4824], ["Ge", 0.6409, 0.7713, 0.5639], ["Ge", 0.5535, 0.454, 0.7856], ["Ge", 0.0545, 0.5591, 0.4116], ["O", 0.4482, 0.4239, 0.8739], ["O", 0.4827, 0.9038, 0.1351], ["O", 0.4373, 0.6895, 0.1767], ["Ge", 0.742, 0.0776, 0.9163], ["Ba", 0.1762, 0.3691, 0.0685], ["N", 0.0354, 0.0929, 0.5297], ["O", 0.9428, 0.5028, 0.478], ["O", 0.0961, 0.3307, 0.2518], ["O", 0.3862, 0.8122, 0.878], ["O", 0.9731, 0.9489, 0.3337], ["Ba", 0.7999, 0.6593, 0.1762], ["O", 0.4205, 0.248, 0.6497], ["Ba", 0.5681, 0.0429, 0.6424], ["Ba", 0.9163, 0.0289, 0.723], ["O", 0.6285, 0.7257, 0.0655], ["Ba", 0.9011, 0.3274, 0.2135], ["N", 0.6928, 0.4206, 0.0274], ["Ba", 0.7327, 0.533, 0.4596], ["O", 0.9604, 0.8765, 0.8832], ["O", 0.7219, 0.9732, 0.0063], ["O", 0.9039, 0.8538, 0.1342], ["Ge", 0.8411, 0.7993, 0.4895], ["O", 0.4225, 0.1604, 0.0926], ["O", 0.1502, 0.9062, 0.4455], ["Ge", 0.9499, 0.2482, 0.9057], ["O", 0.7726, 0.7113, 0.5878], ["O", 0.4976, 0.4681, 0.6545], ["O", 0.5982, 0.5839, 0.8185], ["N", 0.7086, 0.8787, 0.4833], ["Ge", 0.6632, 0.9087, 0.3502], ["O", 0.6243, 0.2949, 0.5643], ["N", 0.8025, 0.4372, 0.6346], ["Ba", 0.0619, 0.7647, 0.2628], ["O", 0.1734, 0.4772, 0.4254], ["O", 0.8432, 0.3317, 0.865], ["Ba", 0.5108, 0.5517, 0.0236], ["O", 0.0522, 0.1973, 0.8278], ["O", 0.5781, 0.8264, 0.675], ["N", 0.2455, 0.9778, 0.7573], ["Ge", 0.0174, 0.9603, 0.4776], ["O", 0.2969, 0.0007, 0.9743], ["Ge", 0.9479, 0.4375, 0.6106], ["Ge", 0.9632, 0.7999, 0.9991], ["O", 0.9034, 0.2213, 0.3934]]}, "structure_after_r2scan": {"lattice_angstrom": [[12.626, -0.01, 0.179], [-0.01, 12.771, -0.441], [0.179, -0.441, 12.181]], "sites_fractional": [["O", 0.7391, 0.4869, 0.2662], ["O", 0.5252, 0.4527, 0.2082], ["Ba", 0.0398, 0.7332, 0.6964], ["O", 0.1007, 0.8031, 0.0414], ["Ba", 0.3858, 0.9114, 0.345], ["Ge", 0.2032, 0.3748, 0.3442], ["O", 0.021, 0.5479, 0.2712], ["O", 0.4561, 0.0116, 0.8121], ["Ge", 0.4946, 0.3455, 0.5742], ["O", 0.5774, 0.0137, 0.3643], ["O", 0.2547, 0.7467, 0.3375], ["Ge", 0.3391, 0.9416, 0.8349], ["Ge", 0.7084, 0.3221, 0.9333], ["Ge", 0.3071, 0.0839, 0.0901], ["O", 0.368, 0.9764, 0.5471], ["Ba", 0.2988, 0.8141, 0.0667], ["Ba", 0.4077, 0.5771, 0.35], ["N", 0.8122, 0.1929, 0.6094], ["Ge", 0.1917, 0.7507, 0.4686], ["O", 0.7797, 0.9845, 0.2833], ["Ba", 0.8172, 0.5414, 0.8446], ["Ge", 0.7428, 0.313, 0.6626], ["Ba", 0.107, 0.1313, 0.2957], ["Ba", 0.0734, 0.0307, 0.9599], ["O", 0.4694, 0.399, 0.4514], ["Ge", 0.6562, 0.4053, 0.1814], ["O", 0.9798, 0.3062, 0.0477], ["O", 0.631, 0.8058, 0.2669], ["Ge", 0.9441, 0.2145, 0.5337], ["O", 0.2975, 0.4198, 0.2471], ["O", 0.9652, 0.0579, 0.1554], ["Ge", 0.5502, 0.7878, 0.1477], ["O", 0.9901, 0.5449, 0.703], ["Ba", 0.4687, 0.2116, 0.8755], ["O", 0.9148, 0.6681, 0.9922], ["O", 0.661, 0.2799, 0.2365], ["Ge", 0.9084, 0.9586, 0.2211], ["Ba", 0.7213, 0.1787, 0.4045], ["O", 0.8778, 0.1215, 0.9228], ["O", 0.7073, 0.0312, 0.7876], ["O", 0.8596, 0.7465, 0.3512], ["Ba", 0.4366, 0.2821, 0.2803], ["Ba", 0.2006, 0.2203, 0.617], ["N", 0.9349, 0.8789, 0.5611], ["Ba", 0.6062, 0.0823, 0.1451], ["O", 0.5574, 0.6727, 0.4959], ["N", 0.2721, 0.7632, 0.5892], ["Ba", 0.432, 0.6728, 0.6922], ["N", 0.0241, 0.3218, 0.5907], ["O", 0.197, 0.1648, 0.0854], ["N", 0.6601, 0.1975, 0.9711], ["N", 0.6508, 0.3407, 0.7919], ["Ge", 0.2672, 0.9076, 0.6121], ["Ba", 0.6049, 0.8589, 0.8859], ["O", 0.2874, 0.0069, 0.2022], ["O", 0.2522, 0.2665, 0.4072], ["N", 0.0675, 0.6862, 0.4734], ["Ge", 0.6399, 0.7696, 0.5545], ["Ge", 0.5534, 0.4492, 0.7936], ["Ge", 0.0491, 0.5556, 0.4121], ["O", 0.4474, 0.4156, 0.8816], ["O", 0.4973, 0.9039, 0.1089], ["O", 0.4424, 0.7096, 0.1861], ["Ge", 0.7381, 0.0863, 0.9199], ["Ba", 0.1706, 0.3555, 0.0682], ["N", 0.0348, 0.0958, 0.5322], ["O", 0.9386, 0.494, 0.4729], ["O", 0.102, 0.3269, 0.2602], ["O", 0.3782, 0.8123, 0.8634], ["O", 1.0, 0.9383, 0.3327], ["Ba", 0.7879, 0.6578, 0.171], ["O", 0.4268, 0.2462, 0.6357], ["Ba", 0.5571, 0.0302, 0.6281], ["Ba", 0.9013, 0.0379, 0.7161], ["O", 0.6295, 0.7194, 0.0488], ["Ba", 0.9092, 0.3637, 0.2462], ["N", 0.6911, 0.4302, 0.0369], ["Ba", 0.7067, 0.516, 0.479], ["O", 0.9576, 0.8608, 0.8804], ["O", 0.717, 0.9847, 0.0059], ["O", 0.9017, 0.8417, 0.134], ["Ge", 0.8415, 0.802, 0.4832], ["O", 0.4226, 0.1569, 0.0825], ["O", 0.1571, 0.9044, 0.4937], ["Ge", 0.9456, 0.2485, 0.9209], ["O", 0.7701, 0.7114, 0.572], ["O", 0.5011, 0.465, 0.6614], ["O", 0.5967, 0.5765, 0.8314], ["N", 0.7076, 0.8774, 0.4837], ["Ge", 0.674, 0.9153, 0.3502], ["O", 0.6326, 0.3073, 0.559], ["N", 0.8051, 0.4362, 0.6431], ["Ba", 0.0553, 0.7389, 0.2474], ["O", 0.1711, 0.4862, 0.4334], ["O", 0.8443, 0.3288, 0.8734], ["Ba", 0.5059, 0.5503, 0.0334], ["O", 0.0556, 0.2053, 0.8426], ["O", 0.5752, 0.8224, 0.6729], ["N", 0.2265, 0.9591, 0.7481], ["Ge", 0.0209, 0.9609, 0.4834], ["O", 0.2885, 0.9924, 0.9715], ["Ge", 0.9476, 0.4411, 0.611], ["Ge", 0.9688, 0.7931, 0.9981], ["O", 0.912, 0.2197, 0.3912]]}, "run_times": ["r²SCAN and HSE06 on the channel's crystal in our DFT code (4 atoms): 11 s on 16 vCPUs (Intel Xeon).", "melt, quench and vibrations of the glass with PET-MAD, 6 runs (104 atoms): 1,590 to 1,900 s each on 4 vCPUs (AMD EPYC).", "r²SCAN relaxation of the glass in our DFT code, 5 runs (104 atoms): 403 to 1,474 s each on 16 vCPUs (AMD EPYC, Intel Xeon).", "levels of the glass in our DFT code, once with HSE06 and twice with dielectric-dependent PBE0, 5 runs (104 atoms): 392 to 840 s each on 16 vCPUs (AMD EPYC, Intel Xeon).", "r²SCAN relaxation of the glass in our DFT code, with no result: 1,217 s on 16 vCPUs (Intel Xeon).", "melt and quench of the insulator on the channel with PET-MAD, 10 runs (285 atoms): 791 to 2,849 s each on 16 vCPUs (AMD EPYC, Intel Xeon).", "r²SCAN relaxation of the stack in our DFT code, 10 runs (375 atoms): 544 to 3,599 s each on 16 vCPUs (AMD EPYC, Intel Xeon)."]}